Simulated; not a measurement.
{"formula": "Li4CoRuO6", "space_group": "C2", "property": "effective masses", "method": {"name": "r²SCAN+U without spin–orbit coupling or phonons, as the bare bands' conductivity masses, averaged over each edge's carriers at 300 K", "program": "The DFT code and BoltzTraP2 26.3.1"}, "notes": ["A carrier's mass is the harmonic mean over directions.", "The distance to the next band is the least at one k-point, among the states within 0.1 eV of the edge.", "The moments are held in their order, which a real crystal may have lost at 300 K. Another order, even of nearly the same energy, can halve or double a heavy mass.", "Values are capped at 50 mₑ. A heavier mass is only rough, and the interpolation's noise can make it far too light.", "These masses can depend strongly on the U, and with the same U two codes differed by a quarter in one of our tests. Real carriers in such a crystal may hop as small polarons, which are left out.", "The remaining notes are on the crystal's structure and ground state.", "r²SCAN+U can choose the wrong magnetic order, or give one to a crystal that really has none."], "caution": "Some of these results are doubtful; see the notes after them.", "values": {"electron_mass_mₑ": 32, "electron_masses_by_direction_mₑ": {"at 7° from the normal to the bc plane": 23, "along b": 28, "at 7° from c": "over 50"}, "electron_density_of_states_mass_mₑ": 17, "effective_density_of_conduction_states_at_300_K_per_cm3": 1.8e+21, "distance_to_the_next_conduction_band_of_its_spin_eV": 0.01, "hole_mass_mₑ": 7.8, "hole_masses_by_direction_mₑ": {"along b": 5.2, "at 3° from a": 6.4, "at 3° from the normal to the ab plane": 25}, "hole_density_of_states_mass_mₑ": 11, "effective_density_of_valence_states_at_300_K_per_cm3": 8.9e+20, "distance_to_the_next_valence_band_of_its_spin_eV": 0.04}, "structure": {"cell": {"a": 4.978, "b": 8.622, "c": 5.024, "beta": 109.33}, "sites": [["Li", "2a", 0, 0, 0], ["Li", "2a", 0, 0.3217, 0], ["Li", "2a", 0, 0.6722, 0], ["Li", "2b", 0, 0.1627, 0.5], ["Co", "2b", 0, 0.8298, 0.5], ["Ru", "2b", 0, 0.4962, 0.5], ["O", "4c", 0.2237, 0.6651, 0.731], ["O", "4c", 0.2443, 0.8386, 0.2724], ["O", "4c", 0.2498, 0.9849, 0.7277]], "relaxed_in": "r²SCAN+U (U = 2.3 eV on Co)", "starting_structure": "a calculated one from the Materials Project"}, "ground_state": {"method": "r²SCAN+U", "program": "dft", "energy_above_hull_meV_per_atom": 6, "magnetic_order": "antiferromagnetic"}, "notes_on_the_results": {"notes": ["Electrons: 22.9 mₑ at 7° from the normal to the bc plane, 28.2 along b and 63 at 7° from c, with a harmonic mean of 31.5. Their density-of-states mass, with all bands and valleys, is 17.0 mₑ. At the edge's own wavevector, the next band of its spin lies 0.08 eV higher. Among the states within 0.1 eV of the edge, that vertical distance falls to about 0.01 eV.", "The gap of these bands, 1.51 eV, is well under HSE06's, 2.76, but HSE06 can overstate the gaps of such compounds, so either may be the nearer.", "The magnetic cell is twice as large as the crystal's primitive cell. That folds the bands, so the next band can be the same one, brought from another wavevector.", "The remaining notes are on the crystal's structure and ground state.", "The crystal has moments on Ru, which has no U, and in our tests on such compounds the gap in r²SCAN+U was typically a third of HSE06's.", "The ground state leaves out spin–orbit coupling, which is strong on Ru, and can change or remove the moments, and with them the order and any gap."], "on_the_method": {"known_error": "We have no test on magnets or on bands as narrow as its electrons' and holes', whose masses depend strongly on the functional and the U, and whose real carriers often hop as small polarons."}}, "run_times": {"this_property": ["r²SCAN+U single point with band energies, 5 runs (24 atoms, 256 k-points, spin-polarised): from 23 s (bands at 93 k-points) to 3.5 min (bands at 320 k-points) on 16 vCPUs, summing to 8.1 min.", "BoltzTraP2, band interpolation and Boltzmann transport (24 atoms, 16 bands, 352 irreducible k-points): 8 s on 4 vCPUs (Intel Xeon).", "Together these used 2.2 vCPU-hours."]}}